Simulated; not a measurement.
{"formula": "Na2Se3", "space_group": "Pnma", "property": "point defect", "of": {"defect": "P on Se's site", "site": ["Se", "4c", 0.3813, 0.25, 0.197]}, "method": {"name": "HSE06 supercell at one k-point, with the atoms held where r²SCAN left them after a search in PBEsol, and corrected for its size", "program": "VASP 6.6.1, with our DFT code for the band gap and the permittivities, our DFT code for the search for higher spins, and pydefect 0.10.1 for the correction"}, "notes": ["Only the nearest neighbours are listed, so longer bonds may be left out."], "caution": "The crystal's structure or ground state is in some doubt; see the notes after the results.", "structure": {"cell": {"a": 14.012, "b": 8.409, "c": 4.204}, "sites": [["Na", "8d", 0.1216, 0.0265, 0.2003], ["Se", "4c", 0.0204, 0.25, 0.647], ["Se", "4c", 0.2455, 0.25, 0.843], ["Se", "4c", 0.3813, 0.25, 0.197]], "relaxed_in": "r²SCAN", "starting_structure": "a guess, made by putting other elements into another crystal's structure, and relaxing or resizing it with learned potentials"}, "values": {"host_band_gap_eV": 1.4, "stable_charges": [1, 0, -1], "transition_levels": [{"charges": "+1/0", "above_valence_band_eV": null, "below_conduction_band_eV": null}, {"charges": "0/-1", "above_valence_band_eV": 1.27, "below_conduction_band_eV": 0.12}]}, "ground_state": {"method": "r²SCAN", "program": "our DFT code", "energy_above_hull_meV_per_atom": 0, "magnetic_order": "none"}, "notes_on_the_results": {"notes": ["Charges from +1 to −1 were calculated, in a supercell of 80 atoms whose images lie 11.9 Å apart. There, at one mean-value k-point, away from Γ, VASP relaxed eleven defect structures with PBEsol, and then, with r²SCAN, the best at each charge that the defect held. A relaxation stops, often at its first step in the second functional, once it is predicted to gain under 4 meV more in the first or 8 meV in the second, and that gain is counted. One that runs out of steps may have up to 50 meV left. The size correction (after Kumagai and Oba) uses a static permittivity of 6.0 to 18.8 by axis. Of three sites it is on the one that is lowest at a charge of −1, by 0.52 and 0.61 eV in PBEsol. Its other charges were started only there, and on another site its levels may differ.", "VASP then ran HSE06 on three of the defect's structures and on the perfect cell, with the atoms held. Those are the states that were stable in r²SCAN or might become so, and the hybrid hasn't tested any other charge. The valence-band top is the perfect cell's highest level, moved by r²SCAN's step from its k-point to the true top, and the gap of 1.4 eV is HSE06's by our DFT code.", "As the Fermi level rises through the gap, the defect's charge goes from +1 to 0, then −1. (0/−1) lies 1.27 eV above the valence-band top and 0.12 eV below the conduction-band bottom.", "At a charge of −1, it has 2 Se at 2.34 Å, where Se had 2 Se at 2.42 Å. At a charge of 0, with one unpaired electron and 56% of the atoms' spin on one P, it has 2 Se at 2.26 Å, where Se had 2 Se at 2.42 Å. At a charge of +1, it has 2 Se at 2.22 Å, where Se had 2 Se at 2.42 Å.", "Where a closed shell's last filled and first empty orbitals lay close in energy and were at least partly localised, our DFT code relaxed it in r²SCAN both without spin and as a triplet. For the charge of +1, where they lay 0.28 eV apart, the triplet puts a hole into the valence band, and so isn't counted as a state of the defect; its total energy is 0.13 eV higher than the closed shell's. With the true, wider gap the defect might hold such a triplet, so the spin at +1 is unsure in r²SCAN. For the charge of −1, where they lay 0.29 eV apart, the triplet lies 0.33 eV higher than the closed shell once the spread carriers have moved with the band edges (0.09 eV higher before). So the spin at −1 is unsure in r²SCAN. Our DFT code then ran HSE06 on both spins, each held at its own structure in r²SCAN. In HSE06 the triplet at +1 puts a carrier into a band. At the closed shell's structure instead, the triplet puts a carrier into a band. In HSE06 the triplet at −1 is 0.26 eV higher than the closed shell. At the closed shell's structure instead, the triplet puts a carrier into a band. No state with opposed spins and no net moment was sought.", "The level (+1/0) lies so near the valence-band top that the charge +1 may not be stable. In the study in r²SCAN, the last electron at a charge of −1 is bound hardly more deeply, if at all, than one that traps itself in the perfect crystal, which gains perhaps 0.23 eV with its self-interaction avoided. So it may belong or pass to the host, and that charge may not be stable.", "With two or more holes, this defect may have a lower structure than the search found, since the atoms around it can then bond or move in more ways than were tried. So the values that this is likeliest to change aren't given, and the others are for the structures that were found.", "The remaining notes are on the crystal's structure and ground state.", "Learned potentials relaxed some other structures of this formula and put them higher, and DFT didn't calculate them, so one may still be lower.", "At its size, the gap in r²SCAN is typically 20 to 40% too narrow, by our tests, and can be under half the real one."], "on_the_method": {"known_error": "Only two deep acceptors' levels were checked, which were 0.06 and 0.13 eV deeper than measured."}}, "run_times": {"this_property": ["Our DFT code, r²SCAN single point (20 atoms, 30 k-points): 29 s on 4 vCPUs (Intel Xeon).", "Our DFT code, HSE06 single point with band energies (20 atoms, 32 k-points, bands at 2 k-points): 2.7 min on 32 vCPUs (Intel Xeon).", "Our DFT code, r²SCAN single point with band energies (20 atoms, 42 k-points, bands at 4 k-points): 45 s on 4 vCPUs (Intel Xeon).", "Our DFT code, r²SCAN DFPT Γ-point phonons, permittivity and Born charges with their ground state (20 atoms, 48 k-points, further k-points of its own for the field's response): 3.3 min on 16 vCPUs (Intel Xeon).", "Our DFT code, r²SCAN DFPT Γ-point phonons with their ground state (20 atoms, 180 k-points): 4.6 min on 16 vCPUs (Intel Xeon).", "pydefect, finite-size charge corrections, 18 runs: 2 to 4 s each on 4 vCPUs (AMD EPYC), summing to 53 s.", "Our DFT code, r²SCAN relaxation of a supercell's atoms, to compare its spins, 4 runs (80 atoms, 1 k-point): from 73 s (1 step) to 25 min (spin-polarised, 12 steps) on 4 vCPUs (Intel Xeon), summing to 36 min.", "Our DFT code, HSE06 single point of a supercell, to compare its spins, 6 runs (80 atoms, 1 k-point): from 2.2 min to 27 min (spin-polarised) on 4 vCPUs (Intel Xeon), summing to 59 min.", "Its runs, timed or not, include those on the perfect crystal, and the semilocal search for the defect's structures."]}}